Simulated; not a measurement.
{"formula": "SrZn2As2", "space_group": "Pnma", "property": "effective masses", "method": {"name": "r²SCAN without spin–orbit coupling or phonons, as the bare bands' conductivity masses, averaged over each edge's carriers at 300 K", "program": "The DFT code and BoltzTraP2 26.3.1", "known_error": "In our tests against HSE06 with spin–orbit coupling, r²SCAN's mean masses were 8% off for the electrons of 12 semiconductors and 13% off for the holes of nine, which were mostly too light."}, "notes": ["A carrier's mass is the harmonic mean over directions.", "The distance to the next band is the least at one k-point, among the states within 0.1 eV of the edge."], "values": {"electron_mass_mₑ": 0.29, "electron_masses_by_direction_mₑ": {"along b": 0.12, "along a": 0.85, "along c": 0.93}, "electron_density_of_states_mass_mₑ": 0.47, "effective_density_of_conduction_states_at_300_K_per_cm3": 8e+18, "conduction_bottom_at": "Γ", "distance_to_the_next_conduction_band_eV": 0.25, "hole_mass_mₑ": 0.68, "hole_masses_by_direction_mₑ": {"along a": 0.47, "along b": 0.69, "along c": 1.2}, "hole_density_of_states_mass_mₑ": 1.1, "effective_density_of_valence_states_at_300_K_per_cm3": 2.9e+19, "valence_top_at": "Γ", "distance_to_the_next_valence_band_eV": 0.0}, "structure": {"cell": {"a": 9.914, "b": 4.135, "c": 10.708}, "sites": [["Sr", "4c", 0.2497, 0.25, 0.1824], ["Zn", "4c", 0.4089, 0.25, 0.4508], ["Zn", "4c", 0.4459, 0.25, 0.8897], ["As", "4c", 0.0207, 0.25, 0.8319], ["As", "4c", 0.1599, 0.25, 0.4687]], "relaxed_in": "r²SCAN", "starting_structure": "a calculated one from the Alexandria database"}, "ground_state": {"method": "r²SCAN", "program": "dft", "energy_above_hull_meV_per_atom": 29, "magnetic_order": "none"}, "notes_on_the_results": {"notes": ["The remaining notes are on the crystal's structure and ground state.", "The crystal lies 29 meV per atom above another structure of this formula, one from the Materials Project in space group P-3m1.", "At its size, the gap in r²SCAN is typically 20 to 40% too narrow, by our tests, and can be under half the real one."]}, "run_times": {"this_property": ["r²SCAN single point with band energies, 6 runs (20 atoms, 72 k-points): from 13 s (bands at 32 k-points) to 52 s (bands at 320 k-points) on 16 vCPUs (AMD EPYC), summing to 3.7 min.", "BoltzTraP2, band interpolation and Boltzmann transport (20 atoms, 8 bands, 622 irreducible k-points): 12 s on 4 vCPUs (AMD EPYC).", "Together these used 60 vCPU-minutes."]}}